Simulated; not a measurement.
{"formula": "(O2)Zn2F5", "space_group": "Cmmm", "property": "electric field gradients and quadrupole couplings", "method": {"name": "r²SCAN", "program": "dft", "known_error": "In our tests on 74 crystals, none a known magnet or with a U, 83 quadrupole couplings lay typically 10% from the measured ones, but small ones can be far off, and in four salts with nearly degenerate d orbitals Fe's Mössbauer splittings were mostly 1.6 to 3 times too large."}, "notes": ["The gradients are for atoms at rest. Vzz is the tensor's principal value of largest size. A coupling is the size of eQVzz/h, for the isotope's tabulated quadrupole moment Q (Stone, IAEA, INDC(NDS)-0833, 2021). A site's number counts its element's sites in the structure's order.", "The gradients are those of the magnetic state, whose order, uneven filling of the orbitals or slight distortion can give a site a gradient or an asymmetry that the structure's symmetry forbids. Where it makes a site's atoms differ, the largest is given. An NQR line leaves out the hyperfine field of that order, which would split it.", "The remaining notes are on the crystal's structure and ground state.", "r²SCAN can give a metal moments that are too large, or that the real one lacks, and can choose the wrong order."], "caution": "Some of these results are doubtful; see the notes after them.", "structure": {"cell": {"a": 4.084, "b": 12.678, "c": 3.976}, "sites": [["Zn", "4i", 0, 0.1548, 0], ["O", "4j", 0, 0.4546, 0.5], ["F", "2a", 0, 0, 0], ["F", "4i", 0, 0.3149, 0], ["F", "4j", 0, 0.1457, 0.5]], "relaxed_in": "r²SCAN", "starting_structure": "a calculated one from the Alexandria database"}, "values": {"sites": {"Zn": {"Vzz_1e21_V_per_m2": -0.84, "asymmetry": 0.41, "Vzz_axis": "along b (towards a neighbouring F)", "isotope": "67Zn", "quadrupole_coupling_size_MHz": 2.49, "highest_NQR_line_MHz": 0.724}, "O": {"Vzz_1e21_V_per_m2": -13.8, "asymmetry": 0.12, "isotope": "17O", "quadrupole_coupling_size_MHz": 8.57, "highest_NQR_line_MHz": 2.56}, "F1": {"Vzz_1e21_V_per_m2": 14.7, "asymmetry": 0.19}, "F2": {"Vzz_1e21_V_per_m2": -8.54, "asymmetry": 0.36}, "F3": {"Vzz_1e21_V_per_m2": 10.7, "asymmetry": 0.41}}}, "ground_state": {"method": "r²SCAN", "program": "dft", "energy_above_hull_meV_per_atom": 41, "magnetic_order": "ferromagnetic"}, "notes_on_the_results": {"notes": ["At O, F1, F2 and F3, a coarser mesh of k-points may change the gradient by up to a quarter, or by 0.04 × 10²¹ V/m² where it is small.", "The remaining notes are on the crystal's structure and ground state.", "The crystal's O₂ or O₃ groups have unpaired electrons, which r²SCAN spreads into a band. The superoxides of K, Rb and Cs are really insulators (Kováčik et al., 2012, arXiv:1206.1423), and this crystal may well be one too."]}, "run_times": {"this_property": ["r²SCAN single point with electric field gradients, 2 runs (9 atoms, spin-polarised): 25 s (1,872 k-points) and 57 s (3,900 k-points) on 16 vCPUs (AMD EPYC)."]}}